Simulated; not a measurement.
{"formula": "Ti3SnO8", "space_group": "P2", "property": "Seebeck coefficient against doping and temperature", "of": {"carriers": "electrons"}, "method": {"name": "Boltzmann equation at a constant relaxation time, on HSE06's bands with spin–orbit coupling, as our own script fitted them to its levels and r²SCAN's", "program": "The DFT code and BoltzTraP2 26.3.1"}, "notes": ["BoltzTraP2 interpolated the bands from 272 k-points that symmetry leaves distinct, and misses further points near the edges by about 1 meV.", "Each mass is that of one parabolic band with as many electrons and the same conductivity or Seebeck coefficient.", "The values without an axis are for grains of all orientations side by side. In so low a symmetry the axes are the conductivity's principal ones, which are found anew at each doping and temperature.", "While one sign of carrier conducts, the coefficient depends on how the relaxation time changes with energy, and not on its length. The second set of values has scattering in proportion to the density of states, which in doped crystals missed measurements by more, nearly always falling short, and sometimes had the wrong sign.", "The highest power factor is sought among the dopings of 10¹⁷ to 10²¹ per cm³ that give the coefficient the carriers' own sign, and leave the Fermi level within 0.5 eV of the gap.", "Doping only moves the Fermi level in the static crystal's bands, which is crude at 10²¹ per cm³. Phonon drag and polarons are left out, and whether the crystal can be so doped or so heated isn't calculated.", "The remaining notes are on the crystal's structure and ground state.", "The gap in r²SCAN is typically 20 to 30% too narrow, by our tests."], "caution": "Some of these results are doubtful; see the notes after them.", "structure": {"cell": {"a": 4.599, "b": 5.589, "c": 4.97, "beta": 90.49}, "sites": [["Ti", "1a", 0, 0, 0], ["Ti", "1b", 0, 0.658, 0.5], ["Ti", "1c", 0.5, 0.5131, 0], ["Sn", "1d", 0.5, 0.1578, 0.5], ["O", "2e", 0.2188, 0.9296, 0.6772], ["O", "2e", 0.2324, 0.7054, 0.175], ["O", "2e", 0.2651, 0.2091, 0.155], ["O", "2e", 0.2694, 0.4453, 0.6739]], "relaxed_in": "r²SCAN", "starting_structure": "a calculated one from the Alexandria database"}, "values": {"net_doping_per_cm3": [1e+18, 1e+19, 1e+20, 1e+21], "seebeck_coefficient_microvolt_per_K": {"300 K": [-554, -357, -171, -52], "600 K": [-650, -452, -259, -106], "900 K": [-715, -517, -322, -151]}, "seebeck_coefficient_with_scattering_by_density_of_states_microvolt_per_K": {"300 K": [-501, -305, -126, -6], "600 K": [-587, -389, -196, -31], "900 K": [-640, -442, -246, -67]}, "seebeck_coefficient_by_axis_microvolt_per_K": {"best conducting": {"300 K": [-553, -356, -171, -50], "600 K": [-647, -450, -256, -101], "900 K": [-710, -512, -316, -145]}, "second": {"300 K": [-551, -354, -168, -42], "600 K": [-638, -440, -246, -80], "900 K": [-690, -492, -295, -198]}, "third": {"300 K": [-561, -364, -178, -71], "600 K": [-678, -480, -290, -153], "900 K": [-763, -565, -370, -114]}}, "conductivity_over_relaxation_time_1e18_per_ohm_m_s": {"300 K": [0.019, 0.19, 1.9, 15], "600 K": [0.017, 0.17, 1.6, 13], "900 K": [0.014, 0.14, 1.3, 11]}, "conductivity_over_relaxation_time_by_axis_1e18_per_ohm_m_s": {"best conducting": {"300 K": [0.033, 0.33, 3.2, 25], "600 K": [0.029, 0.29, 2.8, 22], "900 K": [0.023, 0.23, 2.2, 18]}, "second": {"300 K": [0.017, 0.17, 1.6, 11], "600 K": [0.014, 0.14, 1.3, 9.3], "900 K": [0.01, 0.1, 0.98, 7.8]}, "third": {"300 K": [0.0086, 0.086, 0.86, 7.7], "600 K": [0.0084, 0.084, 0.84, 8.1], "900 K": [0.0081, 0.081, 0.81, 7.2]}}, "fermi_level_above_the_conduction_band_bottom_eV": {"300 K": [-0.1, -0.04, 0.03, 0.19], "600 K": [-0.26, -0.14, -0.02, 0.17], "900 K": [-0.46, -0.28, -0.1, 0.12]}, "conductivity_mass_in_electron_masses": {"300 K": [1.5, 1.5, 1.5, 1.9], "600 K": [1.7, 1.7, 1.7, 2.2], "900 K": [2.1, 2.1, 2.1, 2.6]}, "seebeck_mass_in_electron_masses": {"300 K": [1.6, 1.6, 1.6, 1.8], "600 K": [1.7, 1.7, 1.7, 1.9], "900 K": [1.9, 1.9, 1.9, 2.1]}, "highest_power_factor_over_relaxation_time_1e10_W_per_m_K2_s": {"300 K": 5.7, "600 K": 15, "900 K": 25}, "doping_at_that_power_factor_per_cm3": {"300 K": 2e+20, "600 K": 5e+20, "900 K": 1e+21}, "seebeck_coefficient_at_that_power_factor_microvolt_per_K": {"300 K": -139, "600 K": -138, "900 K": -153}, "gap_of_these_bands_eV": 4.01}, "ground_state": {"method": "r²SCAN", "program": "dft", "energy_above_hull_meV_per_atom": 23, "magnetic_order": "none"}, "notes_on_the_results": {"notes": ["The bands are r²SCAN's, corrected by a fit to HSE06's own levels at 60 k-points. Near the edges the fit misses a point that is left out of it by about 8 meV, on average.", "The bands have a gap of 4.01 eV, against a gap of 2.85 eV in r²SCAN with spin–orbit coupling.", "Within 0.3 eV of their bottom, the conduction bands have minima at the zone-boundary point k = (0, 0, 0.5) (one valley) and at the zone-boundary point k = (0, 0.5, 0) (one valley, with one spin, 0.29 eV higher). Here k is in the reciprocal axes of the conventional cell. Valleys with a barrier of under 15 meV between them count as one. Where the coupling parts the spins, a valley that is named for a point may lie beside it."], "on_the_method": {"known_error": "In our only tests with gaps over 1 eV in r²SCAN, on three oxides and TiCoSb, whose gaps reach 2.2 eV, it fell short of all 14 measured coefficients, typically by a third."}}, "run_times": {"this_property": ["r²SCAN+SOC single point with band energies, 6 runs (12 atoms, 72 k-points): from 9 s (bands at 14 k-points) to 28 s (bands at 93 k-points) on 16 vCPUs (AMD EPYC), summing to 2.0 min.", "Gaussian-process model of a hybrid's correction to the bands, 4 runs: 2 to 6 s each on 4 vCPUs (Intel Xeon), summing to 16 s.", "HSE06+SOC single point with band energies, 3 runs (12 atoms, 36 k-points, light settings): from 99 s (bands at 14 k-points) to 2.1 min (bands at 18 k-points) on 16 vCPUs (AMD EPYC), summing to 5.5 min.", "BoltzTraP2, band interpolation and Boltzmann transport (12 atoms, 24 bands, 272 irreducible k-points): 11 s on 4 vCPUs (Intel Xeon).", "BoltzTraP2, band interpolation and search for valleys (12 atoms, 24 bands, 272 irreducible k-points): 4 s on 4 vCPUs (Intel Xeon).", "Together these used 2.0 vCPU-hours."]}}